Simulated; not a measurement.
{"fragment": "H", "formula": "H", "covered_by": "I*, 10 in the cell, or 7.3 a nm²", "face": "γ-TiAl(110)", "about": "Part of a network of reactions for the thermal atomic layer deposition of TiAl on itself. The slab was cut from the crystal at rev-vdW-DF2's lattice (a = 2.808, c = 4.064 Å), and is 8.4 Å thick, with its lowest 57% of atoms held and Al outermost. Its indices are those of the usual four-atom cell, whose a is √2 times that one. In rev-vdW-DF2 it had the lowest surface energy, by only 1 to 3%, of 8 endings of 5 low-index faces that aren't polar, each in its smallest cell, at chemical potentials midway between those of the film's equilibria with its two neighbouring solids. In rev-vdW-DF2's tests of this slab with Cl, CO and an adatom, a finer k-mesh than the energies' moved an energy of adsorption by up to 0.02 eV (1.3%), a wider cell (where the site was the same) by 0.02 eV (1.4%), and more held layers by 0.09 eV (6.0%), where the percentages are of those energies' mean size. The film is taken to be this form of the crystal, though it may grow in another, or be amorphous. The clean slab has no moment in rev-vdW-DF2, but r²SCAN+rVV10 has a magnetic state that is 5 meV an atom lower, which isn't used.", "method": "Plane-wave PAW DFT in our DFT code. rev-vdW-DF2 made the structures and vibrations, from starts that learned potentials proposed, and r²SCAN+rVV10, optB88-vdW and RPBE are single points on those structures. optB88-vdW is close kin to rev-vdW-DF2, so their agreement shows little. RPBE has no dispersion, so it binds large fragments too weakly, to the slab and to each other. A star marks what is adsorbed. Energies are electronic, with no zero-point energy unless they say so. PET-MAD ran with D3 dispersion. The slab is Al48Ti36, with its lowest 48 atoms held, in a cell of 1.37 nm² by 25 Å, with a dipole correction. Its k-mesh is 2×2 shifted for structures and 3×3 for energies, which are extrapolated from a Gaussian smearing of 0.2 eV. Each energy had a search for lower electronic states. rev-vdW-DF2's also tested for a magnet, and the other methods have spin only where it found one. In a bond or a structure the slab's atoms are marked (s) and the layer's (l), and z is from the slab's highest atom under the layer alone. Atoms count as bonded within 1.22 times the sum of their covalent radii plus 0.1 Å, and hollows of different stacking aren't told apart. Wavenumbers are with the slab held still, so by the reduced mass the stretch of a bond to one of its atoms is too low, by up to about half where that atom is much the lighter. The layer is held still too, so the stretch of a heavy atom's bond to one of its light atoms can be several times too low. The layer's copies are spectators, and whatever the equation names is added to them. Every structure has that same count, which stay whole on the slab but are arranged anew, and its energy is taken against the layer alone, as its own search arranged it, which needn't be the lowest way. What is added can squeeze the spectators into the rest of a small cell, which can cost more than on a wide face at this coverage. Only a metal atom that is added, bare or in a complex, may bond to spectators, and not if one of its ligands is their like. Any other bond to one counts as another species, and so as another step. Whether such a layer would form, or last at a process's temperature, isn't tested here.", "the_layer_alone_in_rev-vdW-DF2": {"copies_by_their_bonds": {"I to 1 Al": 4, "I to 2 Al": 4, "I to 1 Al and 2 Ti": 1, "I to 2 Al and 2 Ti": 1}, "it_rebuilds_the_face": "It moves atoms of the slab by up to about 1.8 Å."}, "known_errors": ["Against 9 binding energies of H, O and small molecules on Ru, Rh and Ir, derived from measurements, the mean absolute error was 0.33 eV (29% of the mean size) in rev-vdW-DF2, 0.49 (43%) in r²SCAN+rVV10, 0.33 (29%) in optB88-vdW and 0.29 (25%) in RPBE. In rev-vdW-DF2, all of them were too strong. RPBE's error is mostly that of NH₃ and two alkanes, which it binds too weakly or not at all. In rev-vdW-DF2, 7 differences between them of over 0.2 eV (0.61 on average) were 25% off, and 100% had the right sign. So rev-vdW-DF2 missed our pass mark (0.2 eV and 25%, with differences under 50% off and 85% right in sign). Trends between faces are barely tested. No measured case had a halogen, a precursor or a large ligand, or was on Mo or a compound.", "That check is of clean faces. Among spectators only two values were checked, water's binding among O on Ru and CO's barrier to burning among O on Rh (with 0.44 of a layer, against the measured 0.5), and the mean absolute error was 0.18 eV (20% of the mean size) in rev-vdW-DF2, 0.33 (37%) in r²SCAN+rVV10, 0.18 (21%) in optB88-vdW and 0.27 (30%) in RPBE. These are too few for a pass.", "A lower arrangement may exist. A fragment that is no step's reactant has seldom had such a start.", "Of 161 random states and tops on covered faces, a search twice as long from another seed found one lower by over 0.1 eV for 29 (18%), by 1.12 eV at most, and only a higher one for 25. It found one for 1 of the 2 that had none.", "In 14 random cases with no spin in the narrower cells, VASP's r²SCAN+rVV10 gave the saddles' heights over their two ends within 0.008 eV of this program's on average (1.0% of their mean size), and 0.04 eV at worst."], "search": "The learned potential PET-MAD relaxed 124 starts, and then 64 changes to the lowest. Some were set aside, as it bonded to a spectator (11 starts); one of the slab's atoms left its site (3 starts). Another learned potential relaxed the lowest again. DFT relaxed 5 of the proposed structures.", "reaction": "0.5 H2(g) → H*", "its_energy_eV": {"covered": {"rev-vdW-DF2": -0.98, "r²SCAN+rVV10": -1.09, "optB88-vdW": -0.9, "RPBE": -0.72, "range": "0.37 eV, 40% of their mean size (0.19 eV without RPBE)", "signs": "agree"}, "clean": {"rev-vdW-DF2": -0.57, "r²SCAN+rVV10": -0.64, "optB88-vdW": -0.55, "RPBE": -0.4}}, "rise_from_the_clean_face_eV": {"rev-vdW-DF2": -0.42, "r²SCAN+rVV10": -0.46, "optB88-vdW": -0.35, "RPBE": -0.32, "range": "0.14 eV, 36% of their mean size (0.11 eV without RPBE)", "signs": "agree"}, "in_rev-vdW-DF2": {"bonded": "H to 1 Al and 2 Ti", "bonded_on_the_clean_face": "H to 1 Al and 2 Ti", "bonds_to_the_slab_Å": {"H1–Ti(s)": [1.89, 1.9], "H1–Al(s)": [1.93]}, "bader_charge_e": -0.71, "work_function_eV": {"the_layer_alone": 5.01, "with_it": 5.05}, "wavenumbers_cm-1": "754 1158 1244", "to_the_nearest_spectators_Å": ["H1–I(l) 2.97", "H1–I(l) 3.01", "H1–I(l) 3.34"], "structure_Å": "H1 0.00 0.00 -1.16; Ti(s) 0.42 -1.34 -2.43; Ti(s) 0.41 1.32 -2.46; Al(s) -1.89 -0.02 -0.78; I(l) 0.62 2.70 -0.11; I(l) 0.89 -2.65 -0.04; I(l) -1.53 0.13 1.80"}, "doubts": ["Some of these results are doubtful; see the notes after them."], "notes_on_the_results": {"doubts": ["H*, with the layer, moves an atom of the slab by about 2.08 Å, so it doesn't simply lie on the face as that was cut.", "In rev-vdW-DF2 3 of 5 starts of H* didn't stay as they were. The lowest of those moved an atom of the surface by 2.4 Å, 0.07 eV below the given state, which may be short-lived."]}, "run_times": ["a search for a fragment's layers with the learned potential PET-MAD (98 atoms): 3,513 s on 16 vCPUs (AMD EPYC).", "anneals by molecular dynamics, and relaxations with a learned potential, and not DFT (94 atoms): 126 s on one shared H100.", "relaxations with a learned potential, and not DFT, 2 runs (94 to 95 atoms): 1 to 2 s each on one shared H100.", "rev-vdW-DF2 relaxation of a slab in our DFT code, 10 runs (94 to 95 atoms): 99 to 272 s each on 16 vCPUs (AMD EPYC, Intel Xeon).", "rev-vdW-DF2 single point on a slab in our DFT code, with a search for lower electronic states, 5 runs (94 to 95 atoms): 52 to 511 s each on 16 vCPUs (AMD EPYC, Intel Xeon).", "a search for a fragment's poses with the learned potential PET-MAD (85 atoms): 54 s on 16 vCPUs (AMD EPYC).", "a search for a fragment's poses among spectators with the learned potential PET-MAD (95 atoms): 835 s on 16 vCPUs (AMD EPYC).", "r²SCAN+rVV10 single point on a slab in our DFT code, with a search for lower electronic states, 3 runs (94 to 95 atoms): 165 to 328 s each on 16 vCPUs (AMD EPYC, Intel Xeon).", "optB88-vdW single point on a slab in our DFT code, with a search for lower electronic states, 3 runs (94 to 95 atoms): 62 to 133 s each on 16 vCPUs (AMD EPYC, Intel Xeon).", "RPBE single point on a slab in our DFT code, with a search for lower electronic states, 3 runs (94 to 95 atoms): 39 to 60 s each on 16 vCPUs (AMD EPYC).", "rev-vdW-DF2 force constants of an adsorbate by finite differences in our DFT code (95 atoms): 150 s on 16 vCPUs (Intel Xeon)."]}